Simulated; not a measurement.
{"series": "The ions of ZrCl₄₋ₙ(SMe)ₙ, in the gas", "what_changes": "the number of Cl ligands that SMe replaces, n", "about": "These values are gathered from the members' own records, and the series may have further members that aren't given here. A pair of members is compared in the methods that have both. The methods disagree on it if two put it in opposite orders, each by more than any stated margin, and it's otherwise too close to tell if one is within that margin. Signs are counted likewise. A percentage is null where the mean size is within the margin. Agreement between methods doesn't show that they're right.", "quantities": [{"quantity": "the vertical ionisation energy, in eV", "methods_and_checks": ["Single points in PySCF, in a triple-zeta basis with diffuse functions (quadruple zeta for CCSD(T)), on ωB97X-D3(BJ) structures, with a shared spin–orbit shift and, unless the value is vertical, zero-point energy. A member may never have been made. The check that follows covers only the members that are marked as within it. On 24 measured vertical ionisation energies of transition metals' compounds (d⁰ and d¹⁰ halides and oxides, metallocenes and two carbonyls), ωB97M-V is off by a mean of 0.22 eV (2.3%), which passes the limit of 5% that was set beforehand, as do its trends."], "members": [{"member": "ZrCl4", "note": "It's within the check.", "ωB97M-V": 11.99, "PBE0-D3(BJ)": 11.48, "r²SCAN-D4": 11.17, "B2GP-PLYP-D3(BJ)": 11.8, "CCSD(T)": 12.01}, {"member": "ZrCl3(SMe)", "ωB97M-V": 9.81, "PBE0-D3(BJ)": 9.68, "r²SCAN-D4": 9.59, "B2GP-PLYP-D3(BJ)": 9.78, "CCSD(T)": 9.89}, {"member": "Zr(SMe)4", "ωB97M-V": 8.83, "PBE0-D3(BJ)": 8.39, "r²SCAN-D4": 8.12, "B2GP-PLYP-D3(BJ)": 8.62}], "agreement": {"margin": 0.05, "all methods": {"on_each_member's_sign": {"agree": 3, "disagree": 0}, "on_each_pair's_order": {"agree": 3, "disagree": 0}}, "PBE0-D3(BJ) against ωB97M-V": {"on_each_member's_sign": {"agree": 3, "disagree": 0}, "on_each_pair's_order": {"agree": 3, "disagree": 0}, "mean_difference": -0.36, "mean_absolute_difference_as_percent_of_the_mean_size": 3.5, "mean_absolute_difference_in_changes_between_members_as_percent_of_their_mean_size": 12.0}, "r²SCAN-D4 against ωB97M-V": {"on_each_member's_sign": {"agree": 3, "disagree": 0}, "on_each_pair's_order": {"agree": 3, "disagree": 0}, "mean_difference": -0.583, "mean_absolute_difference_as_percent_of_the_mean_size": 5.7, "mean_absolute_difference_in_changes_between_members_as_percent_of_their_mean_size": 19.0}, "B2GP-PLYP-D3(BJ) against ωB97M-V": {"on_each_member's_sign": {"agree": 3, "disagree": 0}, "on_each_pair's_order": {"agree": 3, "disagree": 0}, "mean_difference": -0.143, "mean_absolute_difference_as_percent_of_the_mean_size": 1.4, "mean_absolute_difference_in_changes_between_members_as_percent_of_their_mean_size": 5.7}, "CCSD(T) against ωB97M-V": {"on_each_member's_sign": {"agree": 2, "disagree": 0}, "on_each_pair's_order": {"agree": 1, "disagree": 0}, "mean_difference": 0.05, "mean_absolute_difference_as_percent_of_the_mean_size": 0.5, "mean_absolute_difference_in_changes_between_members_as_percent_of_their_mean_size": 2.8}}}, {"quantity": "the adiabatic ionisation energy, in eV", "methods_and_checks": ["Single points in PySCF, in a triple-zeta basis with diffuse functions (quadruple zeta for CCSD(T)), on ωB97X-D3(BJ) structures, with a shared spin–orbit shift and, unless the value is vertical, zero-point energy. A member may never have been made. Each ion has the lowest form that any start reached. Other isomers weren't searched for, and may lie lower. The check that follows covers only the members that are marked as within it. On 23 measured adiabatic ionisation energies of transition metals' compounds (small oxides, carbonyls, Cp compounds and three monofluorides), ωB97M-V is off by a mean of 0.22 eV (2.9%), which passes the limit of 5% that was set beforehand, as do its trends."], "members": [{"member": "ZrCl4", "ωB97M-V": 11.3, "PBE0-D3(BJ)": 11.11, "r²SCAN-D4": 11.08, "B2GP-PLYP-D3(BJ)": 11.29, "CCSD(T)": 11.4}, {"member": "ZrCl3(SMe)", "ωB97M-V": 9.21, "PBE0-D3(BJ)": 9.1, "r²SCAN-D4": 9.09, "B2GP-PLYP-D3(BJ)": 9.19, "CCSD(T)": 9.28}, {"member": "Zr(SMe)4", "ωB97M-V": 8.13, "PBE0-D3(BJ)": 7.88, "r²SCAN-D4": 7.85, "B2GP-PLYP-D3(BJ)": 8.04}], "agreement": {"margin": 0.05, "all methods": {"on_each_member's_sign": {"agree": 3, "disagree": 0}, "on_each_pair's_order": {"agree": 3, "disagree": 0}}, "PBE0-D3(BJ) against ωB97M-V": {"on_each_member's_sign": {"agree": 3, "disagree": 0}, "on_each_pair's_order": {"agree": 3, "disagree": 0}, "mean_difference": -0.183, "mean_absolute_difference_as_percent_of_the_mean_size": 1.9, "mean_absolute_difference_in_changes_between_members_as_percent_of_their_mean_size": 4.4}, "r²SCAN-D4 against ωB97M-V": {"on_each_member's_sign": {"agree": 3, "disagree": 0}, "on_each_pair's_order": {"agree": 3, "disagree": 0}, "mean_difference": -0.207, "mean_absolute_difference_as_percent_of_the_mean_size": 2.2, "mean_absolute_difference_in_changes_between_members_as_percent_of_their_mean_size": 5.0}, "B2GP-PLYP-D3(BJ) against ωB97M-V": {"on_each_member's_sign": {"agree": 3, "disagree": 0}, "on_each_pair's_order": {"agree": 3, "disagree": 0}, "mean_difference": -0.04, "mean_absolute_difference_as_percent_of_the_mean_size": 0.4, "mean_absolute_difference_in_changes_between_members_as_percent_of_their_mean_size": 2.5}, "CCSD(T) against ωB97M-V": {"on_each_member's_sign": {"agree": 2, "disagree": 0}, "on_each_pair's_order": {"agree": 1, "disagree": 0}, "mean_difference": 0.085, "mean_absolute_difference_as_percent_of_the_mean_size": 0.8, "mean_absolute_difference_in_changes_between_members_as_percent_of_their_mean_size": 1.4}}}, {"quantity": "the adiabatic electron affinity, in eV", "methods_and_checks": ["Single points in PySCF, in a triple-zeta basis with diffuse functions (quadruple zeta for CCSD(T)), on ωB97X-D3(BJ) structures, with a shared spin–orbit shift and, unless the value is vertical, zero-point energy. A member may never have been made. Each ion has the lowest form that any start reached. Other isomers weren't searched for, and may lie lower. The check that follows covers only the members that are marked as within it. On 36 measured adiabatic electron affinities of transition metals' compounds (mostly oxides and carbonyls, with only two halides), ωB97M-V is off by a mean of 0.20 eV (9.8%), which passes the limit of 12% that was set beforehand, as do its trends."], "members": [{"member": "ZrCl4", "ωB97M-V": 1.69, "PBE0-D3(BJ)": 1.58, "r²SCAN-D4": 1.51, "B2GP-PLYP-D3(BJ)": 1.53, "CCSD(T)": 1.57}, {"member": "ZrCl3(SMe)", "ωB97M-V": 1.58, "PBE0-D3(BJ)": 1.49, "r²SCAN-D4": 1.43, "B2GP-PLYP-D3(BJ)": 1.4, "CCSD(T)": 1.47}, {"member": "Zr(SMe)4", "ωB97M-V": 1.36, "PBE0-D3(BJ)": 1.28, "r²SCAN-D4": 1.23, "B2GP-PLYP-D3(BJ)": 1.14}], "agreement": {"margin": 0.05, "all methods": {"on_each_member's_sign": {"agree": 3, "disagree": 0}, "on_each_pair's_order": {"agree": 3, "disagree": 0}}, "PBE0-D3(BJ) against ωB97M-V": {"on_each_member's_sign": {"agree": 3, "disagree": 0}, "on_each_pair's_order": {"agree": 3, "disagree": 0}, "mean_difference": -0.0933, "mean_absolute_difference_as_percent_of_the_mean_size": 6.0, "mean_absolute_difference_in_changes_between_members_as_percent_of_their_mean_size": 9.1}, "r²SCAN-D4 against ωB97M-V": {"on_each_member's_sign": {"agree": 3, "disagree": 0}, "on_each_pair's_order": {"agree": 3, "disagree": 0}, "mean_difference": -0.153, "mean_absolute_difference_as_percent_of_the_mean_size": 9.9, "mean_absolute_difference_in_changes_between_members_as_percent_of_their_mean_size": 15.2}, "B2GP-PLYP-D3(BJ) against ωB97M-V": {"on_each_member's_sign": {"agree": 3, "disagree": 0}, "on_each_pair's_order": {"agree": 3, "disagree": 0}, "mean_difference": -0.187, "mean_absolute_difference_as_percent_of_the_mean_size": 12.1, "mean_absolute_difference_in_changes_between_members_as_percent_of_their_mean_size": 18.2}, "CCSD(T) against ωB97M-V": {"on_each_member's_sign": {"agree": 2, "disagree": 0}, "on_each_pair's_order": {"agree": 1, "disagree": 0}, "mean_difference": -0.115, "mean_absolute_difference_as_percent_of_the_mean_size": 7.0, "mean_absolute_difference_in_changes_between_members_as_percent_of_their_mean_size": 9.1}}}, {"quantity": "the peak of the total cross section for ionisation by electrons, in Å²", "methods_and_checks": ["The binary-encounter-Bethe (BEB) model, on PySCF's Hartree–Fock orbitals with its threshold moved to DFT's ionisation energy, or on G₀W₀'s levels from ωB97X-D3(BJ). Both have core potentials beyond Ne. On 1 measured peak cross section of a transition metal's compound, BEB on Hartree–Fock's levels is off by 0.30 Å² (2.0%), but that is too few to judge."], "members": [{"member": "ZrCl4", "BEB on Hartree–Fock's levels": 15.4, "BEB on G₀W₀'s levels": 17.3}, {"member": "ZrCl3(SMe)", "BEB on Hartree–Fock's levels": 18.6, "BEB on G₀W₀'s levels": 21.2}, {"member": "Zr(SMe)4", "BEB on Hartree–Fock's levels": 30.3, "BEB on G₀W₀'s levels": 34.4}], "agreement": {"BEB on G₀W₀'s levels against BEB on Hartree–Fock's levels": {"on_each_member's_sign": {"agree": 3, "disagree": 0}, "on_each_pair's_order": {"agree": 3, "disagree": 0}, "mean_difference": 2.87, "mean_absolute_difference_as_percent_of_the_mean_size": 13.4, "mean_absolute_difference_in_changes_between_members_as_percent_of_their_mean_size": 14.8}}}, {"quantity": "the mean static electronic polarisability, in Å³", "methods_and_checks": ["ωB97M-V without its VV10 term, in PySCF, with all electrons in x2c-TZVPPall and diffuse functions. The polarisability is the electronic part alone, from the dipole in small static fields. The check that follows covers only the members that are marked as within it. On 16 measured polarisabilities (of hydrides, halides, three metallocenes and OsO4), ωB97M-V is off by a mean of 0.31 Å³ (3.6%), which passes the limit of 6% that was set beforehand, as do its trends."], "members": [{"member": "ZrCl4", "ωB97M-V": 14.3}, {"member": "ZrCl3(SMe)", "ωB97M-V": 17.3}, {"member": "Zr(SMe)4", "ωB97M-V": 26.8}]}]}